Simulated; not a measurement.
{"formula": "VBSe3", "space_group": "R-3", "property": "relaxed structure and formation energy", "method": {"name": "r²SCAN+rVV10", "program": "dft", "known_error": "On layered crystals in our tests, it missed measured formation enthalpies by 0.08 eV per atom and volumes by 1.9% on average. Its competing phases and elements may have used any of our builds. Put on one zero, their energies agreed within 0.13 meV per atom in nine of ten, but about one magnetic run in fifty ended in another state."}, "notes": ["A learned potential took the relaxation's first steps, and DFT finished it. No distortion of lower symmetry was looked for, except any that an order of spins or orbitals brings, so the crystal may be unstable against one.", "The hull is built from a list of measured and predicted phases of these elements, in the same method. Most of those were relaxed by a learned potential and then loosely by DFT, which in a few left the potential's cell as it was.", "In our tests the cohesive energies of 22 transition metals missed by 0.4 eV per atom on average, and a compound carries its elements' errors in proportion.", "The states at the Fermi level are averaged over about 0.1 eV.", "The formation energy is relative to bcc V, α-rhombohedral B and trigonal Se.", "Our list of phases has no other structure of this formula, so none was compared.", "Without a U, r²SCAN+rVV10 can turn an insulating sulfide or selenide with moments into a metal, as r²SCAN did GaV₄S₈ in our tests, though most such metals had no gap in HSE06 either.", "r²SCAN+rVV10 can give a metal moments that are too large, or that the real one lacks, and can choose the wrong order."], "caution": "Some of these results are doubtful; see the notes after them.", "structure": {"cell": {"a": 6.017, "c": 17.923}, "sites": [["V", "6c", 0, 0, 0.1669], ["B", "6c", 0, 0, 0.4522], ["Se", "18f", 0.0008, 0.323, 0.5834]], "relaxed_in": "r²SCAN+rVV10", "before_relaxation": {"source": "a calculated one from the Alexandria database", "space_group": "R-3", "cell": {"a": 5.996, "c": 19.288}, "sites": [["V", "6c", 0, 0, 0.1667], ["B", "6c", 0, 0, 0.4558], ["Se", "18f", 0.0001, 0.3242, 0.5794]]}}, "values": {"formation_energy_eV_per_atom": -0.544, "energy_above_hull_meV_per_atom": 67, "cohesive_energy_eV_per_atom": 4.41, "band_gap_eV": 0.0, "states_at_fermi_level_per_eV_per_atom": 0.47, "unenhanced_sommerfeld_coefficient_mJ_per_K2_per_mol_of_atoms": 1.12, "density_g_per_cm3": 5.29, "volume_Å3_per_atom": 18.73, "magnetic_order": "ferromagnetic", "kind_of_order_is_decided_in_this_method": false, "net_moment_μB_per_formula_unit": 1.09, "dimensions_of_bonding": 2, "is_polar": false, "nearest_neighbours_Å": {"B–B": 1.71, "B–Se": 2.04, "V–Se": 2.53}, "neighbours": {"V": "6 Se at 2.53 Å [VSe₆ octahedron]", "B": "1 B at 1.71 Å and 3 Se at 2.04 Å", "Se": "1 B at 2.04 Å and 2 V at 2.53 Å"}, "shortest_distances_of_other_pairs_Å": {"V–V": 3.47}, "lowest_mixture_of_other_formulas": [{"formula": "V5Se8", "space_group": "C2/m", "share_of_atoms": 0.52, "formation_energy_eV_per_atom": -0.987, "structure_is_from": "the Materials Project"}, {"formula": "BSe", "space_group": "C2/m", "share_of_atoms": 0.24, "formation_energy_eV_per_atom": -0.238, "structure_is_from": "our own calculations"}, {"formula": "BSe2", "space_group": "P2_1/c", "share_of_atoms": 0.24, "formation_energy_eV_per_atom": -0.17, "structure_is_from": "the Materials Project"}], "energy_above_that_mixture_meV_per_atom": 67}, "notes_on_the_results": {"notes": ["Through its 6 Se, V shares edges with 3 V, and corners with 6 B. Through its 3 Se, B shares corners with 6 V.", "The strongest bonds, judged by their lengths, form layers, and the shortest contact between those is Se–Se at 3.56 Å.", "The magnetic order is undecided, since the lowest states are too close to rank with confidence."]}, "run_times": {"relaxation_and_ground_state": ["The learned potential PET-OMat, first guess at the structure, which DFT may not use (10 atoms): 7 s on 4 vCPUs (Intel Xeon).", "r²SCAN+rVV10 single point, 3 runs (10 atoms): from 9 s (100 k-points, spin-polarised, light settings) to 13 s (4×4×4 k-mesh, spin-polarised) on 4 vCPUs, summing to 34 s.", "r²SCAN+rVV10 single point, 23 runs (spin-polarised, light settings): from 8 s (10 atoms, 245 k-points) to 61 s (40 atoms, 80 k-points) on 16 vCPUs (AMD EPYC), summing to 6.0 min.", "r²SCAN+rVV10 relaxation, 11 runs (spin-polarised): from 13 s (10 atoms, 6×6×6 k-mesh, 6 steps) to 3.3 min (40 atoms, 128 k-points, 5 steps) on 16 vCPUs (AMD EPYC), summing to 11 min.", "r²SCAN+rVV10 single point with band energies, 3 runs (10 atoms, 8×8×8 k-mesh, spin-polarised): from 14 s (bands at 15 k-points) to 24 s (bands at 246 k-points) on 16 vCPUs (AMD EPYC), summing to 57 s.", "Together these used 4.9 vCPU-hours."]}}